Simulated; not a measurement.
{"title": "HCl breaking the Si–Ge dimer bond of (*GeH)(*Si)₂Si(OH), on Si₀.₅Ge₀.₅(100), with OH on each dimer's Si and H on its Ge, on alternate sides of the row, at site 6", "sort": "cleavage of a dimer bond", "process": "chemical etching, by neutral molecules or atoms in a vacuum, with no ions, light or solvent", "equation": "(*GeH)(*Si)₂Si(OH) + HCl(g) → (*Si)₂SiCl(OH) + *GeH₂", "notation": "A star marks an atom that is bound to the rest of the solid, a dot a dangling bond, and (g) one molecule or atom in the gas.", "surface": "Si₀.₅Ge₀.₅(100), with OH on each dimer's Si and H on its Ge, on alternate sides of the row.", "molecules": ["HCl, hydrogen chloride"], "series": [{"series": "A molecule breaks one of a surface atom's bonds (the proton's relay: none; the surface: Si₀.₅Ge₀.₅(100), with OH on each dimer's Si and H on its Ge, on alternate sides of the row; the site: 6; the bond: to *GeH (a dimer bond); the atom's end groups: (OH); the atom's bonds to the solid: 3)", "what_changes": "the etchant", "here": "HCl"}, {"series": "A molecule breaks one of a surface atom's bonds (the etchant: HCl; the proton's relay: none; the surface: Si₀.₅Ge₀.₅(100), with OH on each dimer's Si and H on its Ge, on alternate sides of the row; the site: 6; the atom's end groups: (OH); the atom's bonds to the solid: 3; the kind of bond: one to the solid)", "what_changes": "the bond", "here": "to *GeH (a dimer bond)"}, {"series": "A molecule breaks one of a surface atom's bonds (the etchant: HCl; the proton's relay: none; the atom's end groups: (OH); the atom's bonds to the solid: 3; the kind of bond: one to the solid)", "what_changes": "the surface and its site, and where an atom has unlike bonds the one that breaks", "here": "Si₀.₅Ge₀.₅(100), with OH on each dimer's Si and H on its Ge, on alternate sides of the row; site 6; (*GeH)(*Si)₂Si(OH); bond to *GeH (a dimer bond)"}], "method": {"slab": "The slab was cut from the bulk crystal, with 7 atomic layers and an H-capped back. The lowest 2 layers and their H are held. The best arrangements from annealing with the learned potential PET-MAD-S were at most 0.01 eV lower in DFT. For this record DFT relaxed all but the 32 held atoms of the slab's 84 (Ge₂₈Si₂₈H₂₄O₄), in a periodic cell of 11.07 by 11.07 Å at 90° (1.22 nm²) that is 27.5 Å high.", "dft": "Plane-wave PAW DFT, with a cutoff of 540 eV (around which the plane waves fade out), a 2×2 mesh of k-points shifted from Γ by 0.5 and 0.5 of a step, Gaussian smearing of 0.01 eV and a dipole correction. Each gas is one molecule in a box, at the same cutoff. Structures were converged on r²SCAN+rVV10's own forces, to 0.03 eV/Å unless a doubt says otherwise, by our optimiser, in which a learned potential only chooses the next point. Each energy is then a single point with a search for lower electronic states, magnetic ones included. The values in HSE06-D3(BJ), rev-vdW-DF2, RPBE and ωB97M-V are such single points on r²SCAN+rVV10's structures, and not those methods' own minima or saddles. RPBE has no dispersion term, so can put a state that dispersion binds, as it does a large adsorbed molecule, far too high.", "search": "Paths were searched with the potential PET-MAD (PET-MAD-S 1.6, learned from r²SCAN without spin), with D3(BJ) added. From 1 choice of reacting atoms it relaxed 240 poses with the bonds half made, tried to climb from 11 of them to saddles, and drove the bonds from 78 other starts, and found 0 paths. One of the lowest paths was then tried in DFT. A path, or another reaction altogether, may exist. Beside those counts, a second search from 26 new starts, with another learned potential, offered DFT one further path.", "zero_point_terms": "They are harmonic, from the vibrations of 11 atoms at and around the reacting bonds, with all the others held.", "warnings": "The optimiser's points go through the program's interface for dynamics, which can warn of a trajectory's energy whenever the search jumps to an unrelated structure. A real change of electronic state at a given structure shows against its single point, and is then listed as a doubt."}, "known_errors": ["Where 17 saddles from the same search were set against experiments, mostly for small molecules on silicon and metals, r²SCAN+rVV10's energy from the gas was off by 0.38 eV on average (70% of their mean size), and too low in 16. Against seven measured activation energies of eliminations from silanes, halodisilanes and germanes in the gas, r²SCAN+rVV10 with zero-point terms was off by 0.18 eV on average (8%), and missed our mark on the changes between like reactions (0.28 eV off, or about 100% of their mean size). On those molecules ωB97M-V (7%) and CCSD(T) (5%) met our marks. The highest step of one atom's removal didn't predict the measured activation energies of eight whole etches of Si and SiO₂, and missed our mark. Three of those, all by halogens or their atoms, had a stage for which no path to a stable product was found, and the other five were off by 0.8 eV on average (about 80%).", "In a random 44 steps with a whole barrier, a harder search from another seed moved that by a mean 0.04 eV (3%), and lowered no highest saddle by over 0.05 eV, but in two it found only a barrier 0.3 or 0.5 eV (5 or 48%) higher. Of eight with a partial or stray path, it lowered one by 1.05 eV (75% of those barriers' mean). Of 11 with no barrier, it gave a saddle in one. ", "Energies are electronic ones, extrapolated to no smearing, with no zero-point, thermal or entropy terms and no spin–orbit coupling. They hold for this slab and coverage, and the slab's size wasn't varied for this case."], "doubts": ["The alloy is one random arrangement, with each layer half Ge and every dimer Si–Ge, whereas Ge gathers at a real face."], "reacting_bonds": {"mechanism_searched": "The reacting Si atom gains Cl, and the Ge atom from which it parts gains H.", "where_the_product's_search_began": "directly", "bonds_to_form": ["Si55–Cl85", "Ge54–H86"], "bonds_to_break": ["Cl85–H86", "Si55–Ge54"]}, "outcome": "No path for this step was found, so the barrier is unknown. The search ended thus: “A fragment took another site first.” The product is the lowest that a separate search with the potential found, relaxed by DFT.", "values": [{"quantity": "barrier", "definition": "No path was found.", "eV": null}, {"quantity": "adsorption energy", "definition": "The energy of the adsorbed complex less that of the reactants apart. It's negative where the gas binds, before it reacts. Only places near the reacting sites were searched.", "eV": {"r²SCAN+rVV10": -0.47, "HSE06-D3(BJ)": -0.5, "rev-vdW-DF2": -0.46, "RPBE": -0.14, "ωB97M-V": -0.42}, "agreement": "The slab's 4 methods with dispersion agree on the sign, and span 0.08 eV, or 17% of r²SCAN+rVV10's value. RPBE, without dispersion, has the same sign as r²SCAN+rVV10.", "zero_point_term_to_add_eV": {"r²SCAN+rVV10": 0.05}}, {"quantity": "reaction energy", "definition": "The energy of the surface after the step less that of the reactants apart. It's negative where the step releases energy.", "eV": {"r²SCAN+rVV10": -1.12, "HSE06-D3(BJ)": -1.08, "rev-vdW-DF2": -0.99, "RPBE": -0.36, "ωB97M-V": -1.22}, "agreement": "The slab's 4 methods with dispersion agree on the sign, and span 0.23 eV, or 21% of r²SCAN+rVV10's value. RPBE, without dispersion, has the same sign as r²SCAN+rVV10.", "zero_point_term_to_add_eV": {"r²SCAN+rVV10": 0.07}}], "states": {"about": "All of these are r²SCAN+rVV10's, unless a key names another method. An atom's number is its place in the cell, and a bonded neighbour is any atom within about 1.3 times the sum of the covalent radii, which at a saddle can be a mere contact. Energies count from the surface before the step, with any arriving gas far away. Stiff vibrations are the harmonic ones above 1300 cm⁻¹, of the atoms around the reacting bonds alone. Bader's charges are left out where their basins were doubtful, and on a slab with covalent bonds between like atoms, where their signs can mislead. Löwdin's are on another scale, and are too positive by the electrons that their orbitals miss, as their mean shows. A slab's gap and edges are those of the whole thin slab at its k-points, surface states and underside included, so they aren't the material's own. Those points omit Γ, so they can overstate even the slab's gap, and serve only to compare states. Where a molecule has no bound empty level, its LUMO is a state of its box. The dipole is the whole cell's, and is positive where its positive end is on top.", "in_order": [{"state": "the surface before the step", "is": "a minimum", "lengths_Å": {"Si55–Ge54": 2.47}, "stiff_vibrations_per_cm": [2043, 3829], "bonded_neighbours_Å": {"Ge54": "H81 1.54, Si43 2.40, Si55 2.47, Ge46 2.44", "Si55": "O82 1.66, Si47 2.35, Si48 2.37, Ge54 2.47"}, "loewdin_charges_e": {"Ge54": 0.0, "Si55": 0.65, "mean of all atoms": 0.04}, "gap_eV": {"r²SCAN+rVV10": 1.48, "HSE06-D3(BJ)": 1.89}, "band_edges_from_the_vacuum_eV": {"r²SCAN+rVV10": {"highest_filled": -4.72, "lowest_empty": -3.24}, "HSE06-D3(BJ)": {"highest_filled": -4.98, "lowest_empty": -3.09}}, "dipole_e_Å": 0.23}, {"state": "the arriving gas", "is": "a molecule of HCl", "lengths_Å": {"Cl85–H86": 1.28}, "stiff_vibrations_per_cm": [2974], "bonded_neighbours_Å": {"Cl85": "H86 1.28", "H86": "Cl85 1.28"}, "loewdin_charges_e": {"Cl85": -0.19, "H86": 0.28, "mean of all atoms": 0.05}, "homo_lumo_gap_eV": {"r²SCAN+rVV10": 7.77, "HSE06-D3(BJ)": 8.29}}, {"state": "the adsorbed complex", "is": "a minimum off the path, the lowest that was found with the gas whole, which may lie at another site", "energy_eV": -0.47, "lengths_Å": {"Cl85–H86": 1.33, "H86–O82": 1.67, "Cl85–H77": 2.34}, "stiff_vibrations_per_cm": [2060, 2322, 3809], "bonded_neighbours_Å": {"H77": "O76 0.97", "O82": "H83 0.96, Si55 1.69", "Cl85": "H86 1.33", "H86": "Cl85 1.33"}, "loewdin_charges_e": {"H77": 0.41, "O82": -0.72, "Cl85": -0.25, "H86": 0.27, "mean of all atoms": 0.04}, "gap_eV": {"r²SCAN+rVV10": 1.46, "HSE06-D3(BJ)": 1.87}, "dipole_e_Å": -0.03}, {"state": "the surface after the step", "is": "a minimum", "energy_eV": -1.12, "lengths_Å": {"Si55–Cl85": 2.08, "Ge54–H86": 1.52, "Cl85–H86": 2.76, "Si55–Ge54": 4.46}, "stiff_vibrations_per_cm": [2017, 2129, 3803], "bonded_neighbours_Å": {"Ge54": "H86 1.52, H81 1.55, Si43 2.39, Ge46 2.43", "Si55": "O82 1.65, Cl85 2.08, Si47 2.34, Si48 2.36", "Cl85": "Si55 2.08", "H86": "Ge54 1.52"}, "loewdin_charges_e": {"Ge54": 0.15, "Si55": 0.87, "Cl85": -0.26, "H86": -0.02, "mean of all atoms": 0.04}, "gap_eV": {"r²SCAN+rVV10": 1.57, "HSE06-D3(BJ)": 1.98}, "band_edges_from_the_vacuum_eV": {"r²SCAN+rVV10": {"highest_filled": -4.84, "lowest_empty": -3.26}, "HSE06-D3(BJ)": {"highest_filled": -5.09, "lowest_empty": -3.11}}, "dipole_e_Å": 0.14}]}, "structures": {"about": "Positions in Å of the reacting groups and the atoms that hold them, with the vacuum along +z. The minima and saddles are r²SCAN+rVV10's. The slab is periodic in its plane, so two bonded atoms may be printed a cell apart.", "the surface before the step": "Si43 4.08 9.76 13.84; Ge46 1.29 6.98 13.93; Si47 -1.30 9.61 13.92; Si48 1.45 12.36 13.81; Ge54 2.25 8.89 15.12; Si55 0.49 10.61 15.08; H81 2.65 8.54 16.57; O82 0.01 11.05 16.60", "the surface after the step": "Si43 4.14 9.74 13.85; Ge46 1.30 6.92 13.94; Si47 -1.36 9.63 13.91; Si48 1.43 12.41 13.83; Ge54 3.08 8.05 15.17; Si55 -0.10 11.19 15.13; H81 4.16 6.95 15.19; O82 -1.23 12.20 15.79; Cl85 0.90 10.34 16.75; H86 2.82 8.36 16.64"}, "run_times": ["search for the step's paths with the learned potential PET-MAD and D3(BJ), 2 runs (86 atoms): 4,244 to 7,219 s each on 16 vCPUs (AMD EPYC).", "starts for a second search with the learned potential PET-MAD and D3(BJ), 2 runs (86 atoms): 197 to 294 s each on 8 vCPUs (AMD EPYC, Intel Xeon).", "searches for saddles and their ends with a learned potential, and not DFT, 2 runs (86 atoms): 60 to 76 s each on one shared H100.", "single points on a second search's paths with the learned potential PET-MAD and D3(BJ), 2 runs (86 atoms): 35 to 46 s each on 4 vCPUs (AMD EPYC, Intel Xeon).", "r²SCAN+rVV10 relaxation, with the learned potential PET-MAD choosing the steps, 10 runs (84 to 86 atoms): 54 to 259 s each on 16 vCPUs (AMD EPYC, Intel Xeon).", "r²SCAN+rVV10 single point, with a search for lower electronic states, 10 runs (84 to 86 atoms): 83 to 228 s each on 16 vCPUs (AMD EPYC, Intel Xeon, Intel Xeon 6975P-C).", "r²SCAN+rVV10 relaxation of a molecule in the DFT code, with the learned potential PET-MAD choosing the steps (2 atoms): 11 s on 8 vCPUs (AMD EPYC).", "r²SCAN+rVV10 single point of a molecule in the DFT code, with a search for lower electronic states (2 atoms): 15 s on 8 vCPUs (AMD EPYC).", "r²SCAN+rVV10 search for saddles and their ends in the DFT code, with the learned potential PET-MAD choosing the steps, 2 runs (86 atoms): 821 to 4,985 s each on 16 vCPUs (AMD EPYC, Intel Xeon).", "search for the lowest product with the learned potential PET-MAD and D3(BJ) (86 atoms): 359 s on 16 vCPUs (AMD EPYC).", "rev-vdW-DF2 single point of a molecule in the DFT code, with a search for lower electronic states (2 atoms): 12 s on 8 vCPUs (AMD EPYC).", "RPBE single point of a molecule in the DFT code, with a search for lower electronic states (2 atoms): 6 s on 8 vCPUs (AMD EPYC).", "HSE06-D3(BJ) single point of a molecule in the DFT code, with a search for lower electronic states (2 atoms): 14 s on 8 vCPUs (AMD EPYC).", "ωB97M-V single point of a molecule in the DFT code, with a search for lower electronic states (2 atoms): 33 s on 8 vCPUs (AMD EPYC).", "rev-vdW-DF2 single point, with a search for lower electronic states, 6 runs (84 to 86 atoms): 55 to 145 s each on 16 vCPUs (AMD EPYC, Intel Xeon).", "RPBE single point, with a search for lower electronic states, 6 runs (84 to 86 atoms): 41 to 127 s each on 16 vCPUs (AMD EPYC, Intel Xeon).", "HSE06-D3(BJ) single point, with a search for lower electronic states, 5 runs (84 to 86 atoms): 19 to 22 s each on one H100.", "ωB97M-V single point, with a search for lower electronic states, 5 runs (84 to 86 atoms): 43 to 60 s each on one H100.", "r²SCAN+rVV10 force constants by finite differences in the DFT code, 6 runs (84 to 86 atoms): 561 to 2,276 s each on 16 vCPUs (AMD EPYC, Intel Xeon).", "r²SCAN+rVV10 force constants by finite differences in the DFT code (2 atoms): 27 s on 8 vCPUs (AMD EPYC).", "HSE06-D3(BJ) single point, with a search for lower electronic states (84 atoms): 725 s on 16 vCPUs (Intel Xeon).", "ωB97M-V single point, with a search for lower electronic states (84 atoms): 2,859 s on 16 vCPUs (AMD EPYC 9755)."]}